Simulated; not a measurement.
{"step": "Al(CH3CH(CH2)CH3)3Cl* → Al(CH3CH(CH2)CH3)3* + Cl*", "abbreviations": {"CH3CH(CH2)CH3": "isobutyl, C4H9"}, "face": "IrAl(110)", "about": "Part of a network of reactions for the thermal atomic layer deposition of IrAl on itself. The slab was cut from the crystal at rev-vdW-DF2's lattice (a = 3.006 Å), and is 6.5 Å thick, with its lowest 50% of atoms held and Al and Ir outermost. In rev-vdW-DF2 it had the lowest surface energy, by only 1 to 3%, of 8 endings of 5 low-index faces that aren't polar, each in its smallest cell, at chemical potentials midway between those of the film's equilibria with its two neighbouring solids. In rev-vdW-DF2's tests of this slab with Cl, CO and an adatom, a finer k-mesh than the energies' moved an energy of adsorption by up to 0.04 eV (2.2%), a wider cell (where the site was the same) by 0.02 eV (1.0%), and more held layers by 0.08 eV (4.1%), where the percentages are of those energies' mean size.", "method": "Plane-wave PAW DFT in our DFT code. rev-vdW-DF2 made the structures and vibrations, from starts that learned potentials proposed, and r²SCAN+rVV10, optB88-vdW and RPBE are single points on those structures. optB88-vdW is close kin to rev-vdW-DF2, so their agreement shows little, and RPBE has no dispersion, so it binds large fragments too weakly. A star marks what is adsorbed. Each fragment is alone in its cell on a clean face, where a film that grows is crowded and rough. Energies are electronic, with no zero-point energy unless they say so. The slab is Al56Ir56, with its lowest 56 atoms held, in a cell of 1.79 nm² by 27.5 Å, with a dipole correction. Its k-mesh is 2×2 shifted for structures and 2×2 shifted for energies, which are extrapolated from a Gaussian smearing of 0.2 eV. Each energy had a search for lower electronic states. rev-vdW-DF2's also tested for a magnet, and the other methods have spin only where it found one. Wavenumbers are with the slab held still, so by the reduced mass the stretch of a bond to one of its atoms is too low, by up to about half where that atom is much the lighter. Reactants and products are each at their lowest found, and apart, from runs that aren't among those timed here. For a metal complex that any cycle doses, a whole silane, H2, O2, O3 and N2O, that is only among the forms in which it lands from the gas. Atoms count as bonded within 1.22 times the sum of their covalent radii plus 0.1 Å, and hollows of different stacking aren't told apart.", "search": "The learned potential PET-MAD began 18 scans and 40 guesses with the bonds half made, and refined the lowest, which it also tried at 24 other places. Another learned potential climbed from 32 copies of the lowest tops. A second search began from a low pose of Al(CH3CH(CH2)CH3)3Cl* that DFT had relaxed, and DFT also tried pulling that apart. DFT tried 7 of the lowest paths, and a lower one may exist. Moves between sites and conformers are taken to be faster than the step. One calculator jumped between all these structures, which is the likely cause of any warning on its trajectory's energy.", "known_errors": ["Against 15 barriers of small molecules on Ru, Rh, Ir and NiAl, derived from measurements (three are those of functionals that match molecular beams, one of them RPBE), the mean absolute error was 0.41 eV (46% of the mean size) in rev-vdW-DF2, 0.50 (55%) in r²SCAN+rVV10, 0.35 (39%) in optB88-vdW and 0.16 (18%) in RPBE. On average rev-vdW-DF2 put the 7 from the gas 0.56 eV (77%) too low, the 5 splittings on the surface 0.29 eV (31%) too low and the 3 recombinations 0.28 eV (22%) too high. In rev-vdW-DF2, 29 differences between them of over 0.2 eV (0.87 on average) were 58% off, and 86% had the right sign. So rev-vdW-DF2 missed our pass mark (0.2 eV and 25%, with differences under 50% off and 85% right in sign). RPBE met it. Trends between faces are barely tested. No measured case had a halogen, a precursor or a large ligand, or was on Mo or a silicide.", "In all 26 whole reactions that were checked against tabulated enthalpies (of metal halides, carbonyls and RuO₄), all four methods put the way from the gaseous precursor to the film too far uphill, by a mean 1.6 to 1.9 eV a molecule (47% to 57% of the mean size). Their spread doesn't show this error, and how it's shared among the steps is unknown.", "A random 162 steps were searched again on PET-MAD alone, about three times as hard and from another seed. In rev-vdW-DF2 its top was over 0.1 eV lower (about 14% of a typical barrier) in 24, and that much higher in 11. Only 10 of the lower ones were converged saddles that lead to the products, and those were at most 0.5 eV lower.", "As a test of the program alone, VASP made r²SCAN+rVV10 single points on the same structures for 1099 steps of smaller fragments without spin. Its barriers differed from our DFT code's by a mean 0.004 eV (0.6% of their mean size), and by at most 0.03."], "outcome": "The top is a saddle that was converged on DFT's forces, with a negative curvature along its mode. DFT relaxations from its two sides gave the structures before and after it. Those could stop at 0.05 eV/Å, so either may be a shelf and no true minimum.", "top_above_the_reactants_eV": {"rev-vdW-DF2": 0.55, "r²SCAN+rVV10": 0.59, "optB88-vdW": 0.53, "RPBE": 0.46, "range": "0.13 eV, 24% of their mean size (0.06 eV without RPBE)"}, "reaction_energy_eV": {"rev-vdW-DF2": -0.2, "r²SCAN+rVV10": -0.25, "optB88-vdW": -0.13, "RPBE": 0.07, "range": "0.32 eV, 197% of their mean size (0.12 eV without RPBE)", "signs": "differ, but only by RPBE's"}, "rates": {"about": "By transition-state theory, at kT/h over the highest in free energy of the top and the two sides, with no tunnelling, diffusion or count of equivalent paths. Where two fragments meet, a constant is per site, and is to be multiplied by both coverages. The adsorbate's atoms vibrate harmonically on a rigid slab, with imaginary modes and those under 50 cm⁻¹ raised to that, which understates the entropy of what is loosely bound.", "°C": [200, 300, 400], "forward": {"rev-vdW-DF2_zero_point_change_to_the_top_eV": -0.09, "rev-vdW-DF2_prefactor_over_the_top_at_300_°C_per_s": "1.2e+13", "log10_rate_constant_per_s": {"rev-vdW-DF2": [8.1, 9.0, 9.6], "r²SCAN+rVV10": [7.7, 8.7, 9.4], "optB88-vdW": [8.3, 9.2, 9.8], "RPBE": [9.1, 9.8, 10.3], "range": [1.4, 1.1, 0.9], "range_without_RPBE": [0.6, 0.5, 0.4]}}, "backward": {"rev-vdW-DF2_zero_point_change_to_the_top_eV": 0.09, "rev-vdW-DF2_prefactor_over_the_top_at_300_°C_per_s": "4.2e+13", "log10_rate_constant_per_s": {"rev-vdW-DF2": [4.7, 6.2, 7.3], "r²SCAN+rVV10": [3.7, 5.5, 6.7], "optB88-vdW": [5.6, 7.0, 8.0], "RPBE": [8.6, 9.5, 10.1], "range": [4.9, 4.0, 3.4], "range_without_RPBE": [1.9, 1.5, 1.3]}}}, "in_rev-vdW-DF2": {"apart": {"Al(CH3CH(CH2)CH3)3Cl*": "C to 1 Ir; Cl to 1 Ir", "Al(CH3CH(CH2)CH3)3*": "Al to 1 Ir; H to 1 Ir (×2)", "Cl*": "Cl to 2 Al and 1 Ir"}, "along_the_path": {"before": {"eV_against_the_top_on_the_structures_mesh": -0.42, "parting_Al1–Cl41_Å": 2.41, "bonded": "H to 1 Ir; Cl to 1 Ir"}, "top": {"eV_against_the_top_on_the_structures_mesh": 0.0, "parting_Al1–Cl41_Å": 4.65, "bonded": "Cl to 1 Al and 1 Ir"}, "after": {"eV_against_the_top_on_the_structures_mesh": -0.05, "parting_Al1–Cl41_Å": 5.29, "bonded": "Cl to 1 Al and 1 Ir"}}, "at_the_top": {"bonds_to_the_slab_Å": {"Cl41–Al(s)": [2.37], "Cl41–Ir(s)": [2.57]}, "own_bonds_Å": {"Al1–C2": 1.97, "C2–C5": 1.54, "C5–C7": 1.53, "C5–C11": 1.53, "Al1–C15": 2.0, "C15–H17": 1.15, "C15–C18": 1.52, "C18–H19": 1.15, "C18–C20": 1.53, "C18–C24": 1.52, "Al1–C28": 1.98, "C28–C31": 1.55, "C31–C33": 1.53, "C31–C37": 1.53}, "bader_charge_e": -0.61, "bader_charges_e": {"Al1": 2.21, "C2": -0.7, "C5": 0.08, "C7": 0.02, "C11": 0.02, "C15": -0.66, "C18": 0.06, "C20": 0.02, "C24": 0.02, "C28": -0.69, "C31": 0.08, "C33": 0.01, "C37": 0.02, "Cl41": -0.62}, "work_function_eV": {"clean": 5.18, "with_it": 4.63}, "d_band_centre_of_the_bonded_atoms_when_clean_eV": -1.7, "largest_move_of_a_slab_atom_Å": 0.14, "wavenumbers_cm-1": "16 22 30 32 36 40 45 54 67 69 76 92 105 108 131 139 149 171 194 214 220 230 243 246 258 272 273 307 345 364 369 377 382 411 427 471 537 573 626 654 676 723 792 797 804 891 894 894 927 928 932 934 935 945 952 989 995 1008 1039 1052 1106 1139 1141 1150 1158 1161 1165 1176 1180 1241 1259 1288 1290 1293 1304 1311 1343 1344 1346 1361 1362 1366 1381 1390 1420 1423 1426 1429 1429 1433 1442 1442 1444 1445 1447 1450 2264 2364 2798 2810 2880 2902 2909 2910 2912 2912 2916 2918 2920 2923 2951 2964 2972 2976 2976 2976 2982 2983 2990 2993 2994 2996 2996", "structure_Å": "Al1 0.00 0.00 4.17; C2 -0.14 -1.94 4.52; H3 0.01 -2.13 5.60; H4 -1.20 -2.19 4.34; C5 0.76 -2.88 3.69; H6 0.70 -2.58 2.62; C7 2.23 -2.78 4.12; H8 2.35 -3.14 5.15; H9 2.87 -3.39 3.46; H10 2.60 -1.75 4.08; C11 0.29 -4.34 3.77; H12 -0.76 -4.44 3.43; H13 0.35 -4.71 4.81; H14 0.91 -4.99 3.13; C15 1.32 0.60 2.79; H16 1.89 -0.30 2.50; H17 0.57 0.81 1.94; C18 2.26 1.79 2.95; H19 2.67 2.04 1.90; C20 3.48 1.44 3.79; H21 3.19 1.19 4.83; H22 4.02 0.57 3.37; H23 4.19 2.29 3.83; C24 1.57 3.06 3.44; H25 1.30 2.98 4.50; H26 0.65 3.28 2.87; H27 2.24 3.93 3.33; C28 -1.25 1.34 4.91; H29 -1.81 0.94 5.77; H30 -0.66 2.19 5.31; C31 -2.25 1.87 3.86; H32 -1.71 2.07 2.91; C33 -3.33 0.83 3.57; H34 -4.05 1.19 2.82; H35 -3.90 0.60 4.49; H36 -2.91 -0.12 3.20; C37 -2.89 3.20 4.28; H38 -2.12 3.97 4.44; H39 -3.59 3.56 3.51; H40 -3.44 3.07 5.22; Cl41 -2.88 -2.84 1.86; Al(s) -1.86 -3.86 -0.02; Ir(s) -4.40 -2.76 -0.20"}}, "notes": ["Whatever has over nine atoms other than H is in a wider cell than the rest. Each energy is taken against its own cell's clean slab."], "doubts": ["Some of these results are doubtful; see the notes after them."], "notes_on_the_results": {"doubts": ["Al(CH3CH(CH2)CH3)3Cl* is 0.13 eV higher in rev-vdW-DF2 in the lowest pose found with no bond past the usual limit.", "On a rigid slab the saddle has no imaginary mode, so its lowest one is left out of the rates."]}, "run_times": ["a search for a fragment's poses with the learned potential PET-MAD (153 atoms): 1,688 s on 16 vCPUs (Intel Xeon).", "a search for a step's saddles with the learned potential PET-MAD, 2 runs (153 atoms): 2,834 to 4,655 s each on 16 vCPUs (AMD EPYC).", "rev-vdW-DF2 search for a saddle and its ends in our DFT code, with the learned potential PET-MAD choosing the steps, 4 runs (153 atoms): 472 to 15,338 s each on 16 vCPUs (AMD EPYC, Intel Xeon).", "rev-vdW-DF2 relaxation of a slab in our DFT code (112 atoms): 81 s on 16 vCPUs (AMD EPYC).", "rev-vdW-DF2 single point on a slab in our DFT code, with a search for lower electronic states, 3 runs (112 to 153 atoms): 55 to 534 s each on 16 vCPUs (AMD EPYC).", "r²SCAN+rVV10 single point on a slab in our DFT code, with a search for lower electronic states, 2 runs (112 to 153 atoms): 202 to 301 s each on 16 vCPUs (AMD EPYC, Intel Xeon).", "optB88-vdW single point on a slab in our DFT code, with a search for lower electronic states, 2 runs (112 to 153 atoms): 88 to 203 s each on 16 vCPUs (AMD EPYC, Intel Xeon).", "RPBE single point on a slab in our DFT code, with a search for lower electronic states, 2 runs (112 to 153 atoms): 48 to 61 s each on 16 vCPUs (AMD EPYC).", "searches for saddles and their ends with a learned potential, and not DFT (153 atoms): 24 s on one shared H100.", "rev-vdW-DF2 force constants of an adsorbate by finite differences in our DFT code, 7 runs (153 atoms): 1,025 to 2,367 s each on 16 vCPUs (AMD EPYC, Intel Xeon)."]}